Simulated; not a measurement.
{"formula": "Hg3CdSe4", "space_group": "Pmn2_1", "property": "Seebeck coefficient against doping and temperature", "of": {"carriers": "holes"}, "method": {"name": "Boltzmann equation at a constant relaxation time, on r²SCAN's bands with spin–orbit coupling and without rVV10", "program": "The DFT code and BoltzTraP2 26.3.1", "known_error": "In our tests on six undoped semimetals at 300 K, it had the wrong sign in four, and missed the measured coefficients by 9 to 177 μV/K. In later tests with the DFT code on ScAs and WSi₂, whose bands overlap by over 1 eV, it had the right signs, and missed their small coefficients by up to 7 μV/K. In our tests on 18 doped crystals with gaps under 1 eV in r²SCAN, it missed 76 measured coefficients by 24 μV/K in the median, and nine in ten by under 100. Our checks add no k-points between the lines that a note describes, so a value can occasionally be off by several times what they show, above all where many bands cross near an edge, as in a supercell."}, "notes": ["The undoped values hang on the gap, and the coefficient above all on the assumption that electrons and holes have the same relaxation time.", "Each mass is that of one parabolic band with as many holes and the same conductivity or Seebeck coefficient. Those are of the holes alone, and count the undoped crystal's own among them.", "The values without an axis are for grains of all orientations side by side.", "While one sign of carrier conducts, the coefficient depends on how the relaxation time changes with energy, and not on its length. The second set of values has scattering in proportion to the density of states, which in doped crystals missed measurements by more, nearly always falling short, and sometimes had the wrong sign.", "Doping only moves the Fermi level in the static crystal's bands, which is crude at 10²¹ per cm³. Phonon drag and polarons are left out, and whether the crystal can be so doped or so heated isn't calculated."], "caution": "Some of these results are doubtful; see the notes after them.", "values": {"net_doping_per_cm3": [1e+18, 1e+19, 1e+20, 1e+21], "seebeck_coefficient_microvolt_per_K": {"300 K": [null, null, 126, 48], "600 K": [-71, -10, 185, 87], "900 K": [-69, -41, 176, 119]}, "seebeck_coefficient_with_scattering_by_density_of_states_microvolt_per_K": {"300 K": [null, null, null, 23], "600 K": [null, null, -168, 31], "900 K": [null, null, null, null]}, "seebeck_coefficient_by_axis_microvolt_per_K": {"a": {"300 K": [null, null, 122, 47], "600 K": [null, null, 181, 82], "900 K": [-66, -38, 172, 112]}, "b": {"300 K": [null, null, 123, 48], "600 K": [-68, -8, 183, 87], "900 K": [-66, -37, 175, 117]}, "c": {"300 K": [null, null, 133, 50], "600 K": [-79, -16, 193, 93], "900 K": [-76, -47, 183, 128]}}, "conductivity_over_relaxation_time_1e18_per_ohm_m_s": {"300 K": [null, null, 2.7, 25], "600 K": [1.6, 1.3, 2.8, 25], "900 K": [2.9, 2.5, 3.2, 24]}, "conductivity_over_relaxation_time_by_axis_1e18_per_ohm_m_s": {"a": {"300 K": [null, null, 2.8, 26], "600 K": [1.6, null, 2.9, 25], "900 K": [2.9, 2.6, 3.3, 23]}, "b": {"300 K": [0.57, 0.51, 2.8, 25], "600 K": [1.6, 1.3, 2.9, 25], "900 K": [2.9, 2.6, 3.3, 24]}, "c": {"300 K": [0.46, 0.4, 2.5, 25], "600 K": [1.5, 1.2, 2.6, 25], "900 K": [2.9, 2.5, 3.1, 24]}}, "undoped_seebeck_coefficient_microvolt_per_K": {"300 K": null, "600 K": -76, "900 K": -72}, "undoped_seebeck_coefficient_with_scattering_by_density_of_states_microvolt_per_K": {"300 K": null, "600 K": null, "900 K": null}, "undoped_seebeck_coefficient_by_axis_microvolt_per_K": {"a": {"300 K": null, "600 K": null, "900 K": -69}, "b": {"300 K": null, "600 K": -72, "900 K": -68}, "c": {"300 K": null, "600 K": -83, "900 K": -78}}, "undoped_conductivity_over_relaxation_time_1e18_per_ohm_m_s": {"300 K": null, "600 K": 1.6, "900 K": 3.0}, "undoped_conductivity_over_relaxation_time_by_axis_1e18_per_ohm_m_s": {"a": {"300 K": null, "600 K": 1.7, "900 K": 3.0}, "b": {"300 K": 0.65, "600 K": 1.7, "900 K": 2.9}, "c": {"300 K": 0.54, "600 K": 1.6, "900 K": 2.9}}, "undoped_carriers_of_each_sign_per_cm3": {"300 K": 1.3e+18, "600 K": 4.7e+18, "900 K": 1.1e+19}, "fermi_level_below_the_valence_band_top_eV": {"300 K": [-0.05, 0.0, 0.08, 0.31], "600 K": [-0.12, -0.07, 0.05, 0.29], "900 K": [-0.19, -0.15, 0.0, 0.27]}, "conductivity_mass_in_electron_masses": {"300 K": [null, null, 1.0, 1.1], "600 K": [1.0, 1.0, 1.1, 1.1], "900 K": [1.1, 1.1, 1.1, 1.2]}, "seebeck_mass_in_electron_masses": {"300 K": [null, null, 1.0, 1.6], "600 K": [1.1, 1.1, 1.2, 1.5], "900 K": [1.3, 1.3, 1.3, 1.5]}, "highest_power_factor_over_relaxation_time_1e10_W_per_m_K2_s": {"300 K": null, "600 K": 19, "900 K": 34}, "doping_at_that_power_factor_per_cm3": {"300 K": null, "600 K": 9e+20, "900 K": 1e+21}, "seebeck_coefficient_at_that_power_factor_microvolt_per_K": {"300 K": null, "600 K": 92, "900 K": 121}, "with_a_coefficient_of_at_least_100_microvolt_per_K": {"highest_power_factor_over_relaxation_time_1e10_W_per_m_K2_s": {"300 K": null, "600 K": 19}, "doping_at_that_power_factor_per_cm3": {"300 K": null, "600 K": 7e+20}, "seebeck_coefficient_at_that_power_factor_microvolt_per_K": {"300 K": null, "600 K": 101}}, "gap_of_these_bands_eV": 0.0}, "structure": {"cell": {"a": 8.668, "b": 7.508, "c": 7.099}, "sites": [["Hg", "2a", 0, 0.1659, 0], ["Hg", "4b", 0.2498, 0.333, 0.4986], ["Cd", "2a", 0, 0.8332, 0.5004], ["Se", "2a", 0, 0.1648, 0.6243], ["Se", "2a", 0, 0.8325, 0.1273], ["Se", "4b", 0.249, 0.6671, 0.6234]], "relaxed_in": "r²SCAN+rVV10", "starting_structure": "a calculated one from the Alexandria database"}, "ground_state": {"method": "r²SCAN+rVV10", "program": "dft", "energy_above_hull_meV_per_atom": 25, "magnetic_order": "none"}, "notes_on_the_results": {"notes": ["The undoped crystal's own electrons and holes change the coefficient by 10 μV/K or more up to 10¹⁹ per cm³ at 300 K, up to 10²⁰ at 600 K and up to 10²⁰ at 900 K, and the second set's often at heavier doping and lower temperature too. Those values, of which some even have their sign reversed, hang on the gap, and on giving electrons and holes the same relaxation time. r²SCAN can close a real gap.", "The bands have next to no gap or overlap, against a gap or overlap of under 0.05 eV without spin–orbit coupling. A narrow gap or an overlap can change much with the method, and these results with it.", "Within 0.3 eV of their top, the valence bands have maxima at a point near k = (0, 0, 0.03) (2 valleys), at a point near k = (0, 0, 0.05) (2 valleys, in one spin–orbit branch, 0.20 eV lower) and at a point near k = (0, 0, 0.07) (one valley, in one spin–orbit branch, 0.20 eV lower). Here k is in the reciprocal axes of the conventional cell. Valleys with a barrier of under 15 meV between them count as one. Where the coupling parts the spins, a valley that is named for a point may lie beside it. Where two bands cross, the interpolation can make the crossing look like a valley.", "The sums count the calculated bands' states within 1.2 eV of the band edges, with BoltzTraP2's limit on the Fermi function's argument (fd._FD_XMAX) set to 60. For the second set, our script finds the mean squared velocity at each energy in bins of 0.005 meV, on up to eight randomly shifted k-meshes.", "BoltzTraP2 interpolated the bands from 459 k-points that symmetry leaves distinct, and misses further points near the edges by about 2 meV. The crystal's lattice planes lie up to 8.7 Å apart, so each k-point near a band edge was put on a line of 12 across the zone, at right angles to those planes. As a check, the sums were repeated with lines of half as many, and with a Fourier series that is smoother from one line to the next, and on a coarser mesh of the interpolated bands, each time with other random shifts. That changes the given tables of Seebeck coefficients and conductivities by 5% or less, with a coefficient's size taken as at least 86 μV/K and at most 500. Any that it changes by over 5%, or doesn't give, is null, as is an axis's coefficient wherever its conductivity is. So is any mass or power factor that rests on one, or itself changes by over 10%, or whose best doping isn't settled.", "If the real crystal has a gap, even HSE06 may leave it too narrow or closed, since the structure was relaxed without one, which can move the bonds that set it.", "The highest power factor is sought among the dopings of 10¹⁷ to 10²¹ per cm³ that give the coefficient the carriers' own sign, and leave the Fermi level within 0.5 eV of the gap. At 600 K its coefficient is under 100 μV/K in size, so the carriers' own conduction of heat would leave a poor thermoelectric.", "The remaining notes are on the crystal's structure and ground state.", "The ground state's bands, in r²SCAN+rVV10, touch or overlap only slightly, and that functional can close a real gap."]}, "run_times": {"this_property": ["r²SCAN single point (16 atoms, 24 k-points): 15 s on 4 vCPUs (Intel Xeon 6975P-C).", "r²SCAN single point (16 atoms, 200 k-points): 1.9 min on 4 vCPUs (Intel Xeon 6975P-C).", "r²SCAN single point with band energies, 2 runs (16 atoms, 96 k-points): 83 s (bands at 4 k-points) and 3.4 min (bands at 116 k-points) on 4 vCPUs (Intel Xeon).", "r²SCAN+SOC single point with band energies, 4 runs (16 atoms, 120 k-points): from 90 s (bands at 25 k-points) to 2.1 min (bands at 61 k-points) on 16 vCPUs (AMD EPYC), summing to 6.7 min.", "r²SCAN+SOC single point with band energies, 3 runs (16 atoms, 120 k-points, bands at 118 k-points): 9.3 to 13 min each on 16 vCPUs (Intel Xeon), summing to 32 min.", "BoltzTraP2, band interpolation and Boltzmann transport, 4 runs (16 atoms, 16 bands): from 15 s to 44 s (both of those: 459 irreducible k-points) on 4 vCPUs (AMD EPYC), summing to 1.8 min.", "BoltzTraP2, band interpolation and search for valleys (16 atoms, 16 bands, 111 irreducible k-points): 4 s on 4 vCPUs (AMD EPYC).", "Together these used 11 vCPU-hours."]}}